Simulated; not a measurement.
{"formula": "BaAl2Te2Se2", "space_group": "Cccm", "property": "electronic permittivity and Born charges", "method": {"name": "HSE06 perturbation theory, with the ions held, on the structure from r²SCAN+rVV10", "program": "dft", "known_error": "In our tests of HSE06 on 19 crystals without moments, the electronic permittivity was typically 2% from the measured one, and at worst 35% too low."}, "notes": ["The indices and the reflectance, at normal incidence, hold well below the gap and above the vibrations, and the polarisability is by Clausius and Mossotti's relation. A single permittivity is a mean over directions, and the single index and the reflectance follow from the mean electronic permittivity. The principal indices are listed lowest first, and the birefringence is their spread.", "Tensors have x along a and y in the plane of a and b, and a Born tensor is that of the atom at its site's listed position, with a row for each direction of the field.", "The structure's stability wasn't tested in HSE06.", "The values leave out spin–orbit coupling.", "The remaining notes are on the crystal's structure and ground state.", "The gap in r²SCAN+rVV10 is typically 20 to 30% too narrow, by our tests."], "values": {"electronic_permittivity": 5.41, "refractive_index": 2.33, "principal_refractive_indices": [2.173, 2.354, 2.442], "birefringence": 0.269, "reflectance_below_the_gap": 0.159, "electronic_polarisability_Å3_per_formula_unit": 32.0, "electronic_permittivity_tensor": [[5.96, 0, 0], [0, 5.54, 0], [0, 0, 4.72]], "born_charges_e": [{"site": "Ba", "mean": 2.69, "tensor": [[1.96, 0, 0], [0, 2.83, 0], [0, 0, 3.27]]}, {"site": "Al", "mean": 2.37, "tensor": [[3.35, -0.27, 0], [0.02, 2.18, 0], [0, 0, 1.59]]}, {"site": "Te", "mean": -1.72, "tensor": [[-1.89, 0.31, 0], [0.24, -1.96, 0], [0, 0, -1.3]]}, {"site": "Se", "mean": -2.0, "tensor": [[-2.44, -0.37, 0], [-0.35, -1.63, 0], [0, 0, -1.92]]}]}, "structure": {"cell": {"a": 6.497, "b": 11.754, "c": 11.789}, "sites": [["Ba", "4a", 0, 0, 0.25], ["Al", "8l", 0.0164, 0.2536, 0], ["Te", "8l", 0.2481, 0.9182, 0], ["Se", "8k", 0.25, 0.25, 0.1581]], "relaxed_in": "r²SCAN+rVV10", "starting_structure": "a calculated one, made by putting other elements into a structure from the Materials Project or the Crystallography Open Database and relaxing it with the learned potential PET-OMat"}, "ground_state": {"method": "r²SCAN+rVV10", "program": "dft", "energy_above_hull_meV_per_atom": 25, "magnetic_order": "none"}, "notes_on_the_results": {"notes": ["The DFT code puts the error of ε∞ from its k-points at 0.097, or 1.8% of its mean, which is within the 5% that we allow."]}, "run_times": {"this_property": ["HSE06 single point (14 atoms, 16 k-points): 15 s on 16 vCPUs (AMD EPYC).", "HSE06 DFPT permittivity and Born charges with their ground state (14 atoms, 16 k-points, 96-point k-mesh for the field's response in a reduced basis, 4-point k-mesh for the exact exchange in that response): 40 min on 32 vCPUs (Intel Xeon).", "Together these used 21 vCPU-hours."]}}